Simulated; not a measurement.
{"formula": "Ca2GaSi3", "space_group": "Imm2", "property": "Bader charges", "method": {"name": "r²SCAN, with Bader's analysis of the density", "program": "our DFT code", "known_error": "In our tests on over 100 crystals, our DFT code's and VASP's mean charges of an element differed by 0.01 e in the median, and by about 0.3 e at most, in perchlorates, where our DFT code's match a calculation with all the electrons."}, "notes": ["Sites are numbered by element in the order of the structure's list, and are given only where an element's atoms differ by 0.05 e or more.", "A Bader charge is not an oxidation state: in a salt it's usually smaller, and in an alloy it also counts how the atoms share the space.", "Our own script averages the atoms' charges, and gives any maximum of the density on a bond between two like atoms of a non-metal or metalloid to those atoms.", "Electrons between the atoms, as in an electride, count as an atom's unless the density has a maximum there."], "structure": {"cell": {"a": 4.181, "b": 4.246, "c": 13.983}, "sites": [["Ca", "2a", 0, 0, 0], ["Ca", "2b", 0, 0.5, 0.245], ["Ga", "2a", 0, 0, 0.4144], ["Si", "2a", 0, 0, 0.5838], ["Si", "2b", 0, 0.5, 0.663], ["Si", "2b", 0, 0.5, 0.8277]], "relaxed_in": "r²SCAN", "starting_structure": "a calculated one from the Alexandria database"}, "values": {"mean_charges_e": {"Ca": 1.36, "Ga": -0.5, "Si": -0.74}, "charges_of_unlike_sites_e": {"Si1": -0.76, "Si2": -0.69, "Si3": -0.78}, "mean_basin_volumes_Å3": {"Ca": 13.9, "Ga": 23.1, "Si": 24.4}}, "ground_state": {"method": "r²SCAN", "program": "our DFT code", "energy_above_hull_meV_per_atom": 18, "magnetic_order": "none"}, "run_times": {"this_property": ["Our DFT code, r²SCAN single point with Bader charges (6 atoms, 768 k-points): 26 s on 4 vCPUs (AMD EPYC)."]}}